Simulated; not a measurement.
{"material": "amorphous SiO₂/largely crystalline HfO₂ with an oxide layer of 75% Lu and 25% Ba", "family": "dipole layers between amorphous silica and largely crystalline hafnia", "design": {"dopant": "Lu", "codopant": "Ba", "share": 25}, "added_cations_1e14_per_cm2": {"Ba": 1.81, "Lu": 5.44}, "method": "Learned potentials made this structure. NEP89 quenched the two films, and PET-MAD relaxed them, and then, with every mass set to 25 u, melted the middle of the stack at 5000 K, held it at 3200 K for 4.5 ps, cooled it to 1400 K in 9 ps and then to 100 K, and relaxed it. r²SCAN at 500 eV (PAW, Γ point, dipole correction) then relaxed it for up to 12 steps, towards 0.12 eV/Å. Atoms tagged 0 stayed where the potentials put them, and those tagged 2 moved as one body. The undoped stacks' and crystalline oxides' values were calculated beforehand in the DFT code, with the same PAW files. A threshold shift is the vacuum step of a blank, which is the same stack with a layer of HfO₂, less this stack's.", "check_against_measurements": "This method missed its check: for six elements, differences between mean shifts were 0.32 V off, where 0.25 was allowed and predicting no change gives 0.44. That supports a large change's direction, and not its size. The other quantities are unchecked. No measured shift was compared for Ba. No measured shift was compared for Lu.", "limits": "There is no silicon channel, gate metal or fixed charge, and the layer was put at the interface by hand. The potentials have no explicit long-range electrostatics. PET-MAD's energies favour large dipoles more than r²SCAN's do, so it probably exaggerates differences between layers. The slab's free faces can set its gap. The melt's height is fixed by an assumed volume for each oxide, which the added thickness mostly repeats.", "note": "This is one small glass. Its step scatters from glass to glass by 0.6 to 1.2 V, depending on the layer, so only the mean of many is a prediction. A state's shares are as the DFT code divides it among the atoms, and another division would give other shares.", "zero_of_the_shifts": "The blank only adds HfO₂ to HfO₂, which should shift nothing, yet its vacuum step lies 0.26 ± 0.05 V from that of the stack with no layer, for an unknown cause. So the zero of these shifts is unsure by about that much, and those from the blank were mostly more negative than the measured ones.", "threshold_shift_of_all_cells_V": {"mean": -0.548, "standard_error": 0.073, "cells": 128, "mean_from_the_stack_with_no_layer": -0.284}, "r2SCAN": {"vacuum_step_hafnia_less_silica_eV": -0.877, "slab_gap_eV": 4.194, "highest_filled_state_shares": {"Si": 0.0, "O": 0.94, "Hf": 0.06, "Lu": 0.0, "Ba": 0.0}, "lowest_empty_state_shares": {"Si": 0.05, "O": 0.61, "Hf": 0.15, "Lu": 0.15, "Ba": 0.03}, "threshold_shift_V": 0.026, "largest_force_left_eV_per_angstrom": 0.036, "dopants": {"Ba": {"effective_coordination_number": 6.48, "oxygen_bond_angstrom": 2.722, "share_of_its_oxygens_on_Si": 0.38, "share_of_its_oxygens_on_Hf": 0.69}, "Lu": {"effective_coordination_number": 5.3, "oxygen_bond_angstrom": 2.212, "share_of_its_oxygens_on_Si": 0.42, "share_of_its_oxygens_on_Hf": 0.65}}, "Si_O_Si_bridges": 42, "oxygens_on_one_Si": 12, "O_O_bonds": 0}, "structure_from_the_learned_potentials": {"cell_angstrom": [10.5, 10.5, 29.0], "elements": "Si O Si O O O O O O Si O O O O Si Si O Si O Si O O O O Si O Si Si O O Si O O Si Si Si O O O Si O Si O O O Si Si Si Si O O O O O O O O O O O Si Si O O Si O O Si O O O O O O O Hf Hf O O Hf O O O Hf O O Hf O Hf O O Hf O Hf O O Hf Hf O O Hf O O Hf O O O O Hf Hf Hf O O O O O Hf O Hf O O O O O O O O Hf Hf O O O Hf Hf Hf O O O O O O Hf Hf O Lu O O Lu Ba O O O Ba O Lu O Lu O Lu O O O Lu", "tags": "0001010000110101000111100111100111110110010100100001100100011101111000111121211111212121212121111122121121212222111221222221121112212212122212221111111111111111111", "positions_angstrom": [[9.522, 5.212, 6.355], [1.116, 10.161, 7.566], [8.882, 2.516, 6.348], [2.522, 9.908, 11.633], [2.77, 6.05, 5.522], [8.945, 4.284, 10.129], [8.828, 3.955, 5.571], [6.67, 3.954, 8.921], [2.35, 8.626, 5.64], [1.227, 9.735, 5.976], [2.399, 7.424, 12.244], [4.698, 6.311, 16.212], [7.623, 1.512, 6.081], [4.068, 8.163, 10.103], [9.323, 7.994, 6.295], [3.412, 4.459, 9.074], [2.025, 3.406, 5.26], [4.542, 7.228, 8.806], [2.175, 1.933, 7.311], [2.829, 0.957, 11.179], [8.484, 0.839, 10.725], [0.137, 1.102, 9.176], [0.313, 4.555, 11.871], [5.944, 7.46, 7.987], [6.15, 8.318, 6.607], [1.736, 2.134, 11.497], [3.516, 7.307, 16.634], [10.425, 7.974, 9.353], [2.841, 0.791, 9.552], [8.635, 5.38, 7.723], [1.447, 2.0, 5.854], [6.76, 0.942, 12.876], [2.802, 4.346, 12.48], [9.286, 9.743, 14.702], [9.603, 5.391, 11.085], [1.76, 3.794, 11.448], [1.71, 0.561, 5.133], [4.231, 3.111, 9.382], [4.158, 1.313, 12.066], [3.375, 7.465, 6.091], [9.518, 6.581, 5.512], [5.623, 2.033, 12.359], [7.717, 8.217, 6.187], [4.391, 5.715, 9.374], [3.365, 7.484, 7.716], [2.111, 4.739, 6.236], [2.628, 8.344, 10.948], [8.258, 4.146, 8.698], [6.875, 0.624, 7.247], [3.033, 4.495, 7.532], [9.944, 7.774, 7.801], [8.946, 2.456, 12.82], [8.614, 5.807, 12.296], [5.924, 9.937, 6.699], [8.842, 2.826, 7.946], [9.588, 9.245, 9.867], [4.935, 7.755, 5.636], [0.576, 4.932, 6.735], [10.242, 9.147, 5.606], [1.481, 8.217, 9.771], [9.209, 0.244, 9.387], [5.776, 2.689, 9.344], [5.98, 1.523, 8.24], [10.016, 6.661, 10.214], [8.36, 1.06, 12.351], [2.268, 7.325, 15.574], [8.592, 8.262, 14.873], [1.67, 0.915, 8.463], [10.326, 1.927, 5.976], [8.086, 10.448, 8.092], [2.042, 4.332, 9.933], [6.163, 2.365, 10.866], [3.034, 3.758, 17.979], [6.884, 9.371, 19.167], [1.424, 4.556, 23.863], [10.326, 1.9, 16.42], [8.429, 6.001, 22.333], [3.326, 4.334, 15.05], [0.34, 9.434, 15.064], [10.203, 7.565, 19.525], [7.448, 5.268, 14.787], [3.627, 1.232, 17.912], [6.672, 2.166, 21.857], [10.282, 2.232, 19.734], [1.417, 2.113, 23.8], [2.976, 6.527, 18.055], [3.173, 3.408, 23.439], [9.378, 8.667, 18.033], [6.674, 3.415, 23.443], [4.816, 6.235, 20.215], [4.927, 9.807, 23.859], [3.257, 2.24, 19.681], [10.171, 7.408, 21.842], [2.955, 7.659, 19.848], [8.442, 0.888, 20.141], [0.068, 6.295, 17.889], [8.231, 10.368, 18.094], [4.955, 10.173, 18.25], [6.677, 10.135, 22.046], [8.43, 9.813, 23.857], [6.899, 2.434, 19.797], [3.177, 4.879, 22.047], [8.564, 3.51, 19.794], [6.503, 7.485, 19.749], [10.173, 10.134, 22.036], [7.311, 1.902, 17.905], [3.172, 2.158, 21.851], [10.061, 0.936, 18.136], [4.927, 0.75, 22.337], [10.177, 8.662, 23.425], [1.425, 0.747, 22.324], [10.166, 2.162, 21.846], [0.145, 3.413, 17.807], [6.529, 6.355, 18.179], [5.545, 3.619, 16.453], [8.425, 2.12, 23.809], [4.927, 5.998, 22.336], [8.906, 3.011, 15.621], [3.178, 8.661, 23.429], [6.687, 7.414, 21.851], [3.18, 7.407, 21.847], [3.179, 10.131, 22.039], [4.921, 4.559, 23.867], [1.379, 6.176, 20.164], [4.586, 8.683, 19.533], [1.426, 7.365, 23.795], [4.942, 0.917, 20.106], [1.432, 4.851, 18.556], [5.303, 4.861, 14.685], [8.436, 7.37, 23.808], [6.676, 4.886, 22.054], [1.444, 3.552, 20.024], [8.425, 0.754, 22.331], [1.426, 5.993, 22.329], [3.46, 2.634, 16.186], [4.92, 2.116, 23.813], [8.421, 6.704, 20.14], [4.932, 7.366, 23.806], [8.426, 4.564, 23.864], [10.176, 4.88, 22.043], [1.358, 8.717, 19.598], [6.682, 8.663, 23.435], [10.172, 3.41, 23.435], [1.428, 9.807, 23.85], [0.052, 7.449, 15.978], [9.035, 10.304, 13.192], [6.434, 10.332, 16.897], [2.171, 5.872, 13.76], [2.845, 9.968, 14.494], [5.153, 3.441, 19.57], [0.156, 5.754, 14.651], [1.53, 1.099, 20.195], [8.338, 4.818, 17.472], [1.646, 1.854, 15.648], [4.865, 5.086, 18.215], [8.802, 0.36, 15.833], [9.181, 4.249, 13.887], [5.379, 6.478, 13.559], [6.656, 1.717, 15.815], [3.877, 8.856, 16.952], [5.669, 3.234, 13.432], [4.582, 1.311, 15.285], [7.375, 6.954, 13.608]]}, "structure_after_r2SCAN": {"cell_angstrom": [10.5, 10.5, 29.0], "elements": "Si O Si O O O O O O Si O O O O Si Si O Si O Si O O O O Si O Si Si O O Si O O Si Si Si O O O Si O Si O O O Si Si Si Si O O O O O O O O O O O Si Si O O Si O O Si O O O O O O O Hf Hf O O Hf O O O Hf O O Hf O Hf O O Hf O Hf O O Hf Hf O O Hf O O Hf O O O O Hf Hf Hf O O O O O Hf O Hf O O O O O O O O Hf Hf O O O Hf Hf Hf O O O O O O Hf Hf O Lu O O Lu Ba O O O Ba O Lu O Lu O Lu O O O Lu", "tags": "0001010000110101000111100111100111110110010100100001100100011101111000111121211111212121212121111122121121212222111221222221121112212212122212221111111111111111111", "positions_angstrom": [[9.522, 5.212, 6.355], [1.116, 10.161, 7.566], [8.882, 2.516, 6.348], [2.543, 9.859, 11.586], [2.77, 6.05, 5.522], [8.998, 4.258, 10.098], [8.828, 3.955, 5.571], [6.67, 3.954, 8.921], [2.35, 8.626, 5.64], [1.227, 9.735, 5.976], [2.449, 7.369, 12.167], [4.867, 6.185, 15.97], [7.623, 1.512, 6.081], [4.119, 8.185, 10.086], [9.323, 7.994, 6.295], [3.411, 4.442, 9.067], [2.025, 3.406, 5.26], [4.542, 7.228, 8.806], [2.175, 1.933, 7.311], [2.876, 0.897, 11.138], [8.452, 0.816, 10.62], [0.148, 1.104, 9.167], [0.388, 4.492, 11.82], [5.944, 7.46, 7.987], [6.15, 8.318, 6.607], [1.783, 2.065, 11.47], [3.667, 7.138, 16.419], [10.478, 7.968, 9.329], [2.871, 0.756, 9.512], [8.635, 5.38, 7.723], [1.447, 2.0, 5.854], [6.857, 0.845, 12.818], [2.938, 4.293, 12.281], [9.46, 9.616, 14.438], [9.707, 5.358, 11.017], [1.813, 3.713, 11.363], [1.71, 0.561, 5.133], [4.248, 3.112, 9.394], [4.235, 1.202, 11.988], [3.375, 7.465, 6.091], [9.518, 6.581, 5.512], [5.695, 1.912, 12.29], [7.717, 8.217, 6.187], [4.356, 5.721, 9.384], [3.365, 7.484, 7.716], [2.111, 4.739, 6.236], [2.662, 8.318, 10.9], [8.258, 4.146, 8.698], [6.875, 0.624, 7.247], [3.033, 4.495, 7.532], [9.944, 7.774, 7.801], [9.044, 2.37, 12.696], [8.718, 5.8, 12.203], [5.924, 9.937, 6.699], [8.842, 2.826, 7.946], [9.634, 9.23, 9.851], [4.935, 7.755, 5.636], [0.576, 4.932, 6.735], [10.242, 9.147, 5.606], [1.537, 8.223, 9.708], [9.231, 0.218, 9.341], [5.788, 2.682, 9.337], [5.98, 1.523, 8.24], [10.144, 6.614, 10.147], [8.439, 0.988, 12.238], [2.401, 7.192, 15.39], [8.756, 8.158, 14.666], [1.67, 0.915, 8.463], [10.326, 1.927, 5.976], [8.086, 10.448, 8.092], [1.997, 4.238, 9.833], [6.224, 2.288, 10.816], [3.248, 3.541, 17.736], [7.112, 9.138, 18.842], [1.651, 4.275, 23.558], [10.511, 1.739, 16.132], [8.656, 5.72, 22.028], [3.445, 4.208, 14.863], [0.508, 9.315, 14.796], [10.429, 7.331, 19.254], [7.544, 5.203, 14.627], [3.852, 1.021, 17.615], [6.9, 1.884, 21.552], [10.506, 1.97, 19.434], [1.645, 1.832, 23.495], [3.168, 6.309, 17.801], [3.4, 3.127, 23.134], [9.623, 8.436, 17.701], [6.901, 3.134, 23.138], [5.045, 5.992, 19.916], [5.154, 9.526, 23.554], [3.472, 2.002, 19.385], [10.398, 7.127, 21.537], [3.177, 7.446, 19.574], [8.675, 0.625, 19.828], [0.284, 6.078, 17.64], [8.434, 10.144, 17.764], [5.188, 9.959, 17.974], [6.904, 9.854, 21.741], [8.657, 9.532, 23.552], [7.119, 2.186, 19.515], [3.404, 4.598, 21.742], [8.786, 3.253, 19.522], [6.711, 7.265, 19.452], [10.401, 9.853, 21.73], [7.478, 1.642, 17.628], [3.399, 1.877, 21.546], [10.263, 0.719, 17.805], [5.154, 0.469, 22.032], [10.404, 8.381, 23.12], [1.652, 0.466, 22.019], [10.393, 1.881, 21.54], [0.355, 3.197, 17.534], [6.716, 6.175, 17.866], [5.705, 3.447, 16.214], [8.652, 1.839, 23.504], [5.154, 5.717, 22.031], [9.051, 2.875, 15.421], [3.406, 8.38, 23.124], [6.914, 7.132, 21.546], [3.408, 7.126, 21.542], [3.406, 9.85, 21.734], [5.148, 4.278, 23.562], [1.596, 5.943, 19.886], [4.818, 8.46, 19.269], [1.654, 7.084, 23.49], [5.163, 0.672, 19.81], [1.636, 4.615, 18.293], [5.427, 4.766, 14.498], [8.664, 7.088, 23.502], [6.903, 4.605, 21.748], [1.649, 3.313, 19.754], [8.652, 0.473, 22.026], [1.653, 5.712, 22.024], [3.649, 2.458, 15.924], [5.147, 1.835, 23.508], [8.641, 6.458, 19.817], [5.159, 7.085, 23.5], [8.654, 4.282, 23.559], [10.403, 4.599, 21.738], [1.573, 8.484, 19.333], [6.909, 8.382, 23.13], [10.4, 3.128, 23.13], [1.655, 9.526, 23.545], [0.169, 7.359, 15.812], [9.161, 10.184, 12.942], [6.62, 10.102, 16.566], [2.265, 5.75, 13.632], [3.032, 9.781, 14.34], [5.391, 3.207, 19.287], [0.268, 5.613, 14.534], [1.756, 0.846, 19.876], [8.55, 4.641, 17.286], [1.837, 1.684, 15.382], [5.065, 4.869, 17.954], [8.968, 0.237, 15.546], [9.272, 4.189, 13.753], [5.454, 6.357, 13.328], [6.83, 1.552, 15.534], [4.042, 8.677, 16.736], [5.782, 3.141, 13.303], [4.759, 1.152, 14.99], [7.432, 6.91, 13.463]]}, "run_times": ["melt and quench of 2 cells with the learned potential PET-MAD, 64 runs (163 atoms): 1,997 to 6,034 s each on 4 vCPUs (AMD EPYC, Intel Xeon).", "r²SCAN relaxation, 128 runs (163 atoms): 150 to 2,032 s each on 16 vCPUs (AMD EPYC, Intel Xeon).", "HSE06 single point, 4 runs (163 atoms): 460 to 1,134 s each on 16 vCPUs (AMD EPYC, Intel Xeon)."]}